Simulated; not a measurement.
{"formula": "NiRuSb4", "space_group": "P2/m", "property": "altermagnetism and spin splitting", "method": {"name": "r²SCAN", "program": "dft", "known_error": "Its classing of a given order agreed with a second analysis for all 137 antiferromagnets in our tests, so it is as sure as the calculated order and structure."}, "notes": ["These values belong to the calculated collinear order, which may well not be the real one, and another order would have others.", "The values leave out spin–orbit coupling.", "The remaining notes are on the crystal's structure and ground state.", "The magnetic orders were compared without spin–orbit coupling, which is strong on Ru, and can change which is lowest.", "r²SCAN can give a metal moments that are too large, or that the real one lacks, and can choose the wrong order."], "caution": "The crystal's structure or ground state is in some doubt; see the notes after the results.", "structure": {"cell": {"a": 5.707, "b": 3.45, "c": 6.533, "beta": 90.18}, "sites": [["Ni", "1a", 0, 0, 0], ["Ru", "1h", 0.5, 0.5, 0.5], ["Sb", "2m", 0.1895, 0, 0.6432], ["Sb", "2n", 0.2996, 0.5, 0.1365]], "relaxed_in": "r²SCAN", "starting_structure": "a calculated one from the Open Quantum Materials Database"}, "values": {"is_altermagnet": false, "largest_spin_moment_within_a_sphere_μB": 0.41}, "ground_state": {"method": "r²SCAN", "program": "dft", "energy_above_hull_meV_per_atom": 34, "magnetic_order": "antiferromagnetic", "kind_of_order_is_decided_in_this_method": false}, "notes_on_the_results": {"notes": ["In the calculated order, spins are parallel out to 3.45 Å, and opposed in all of the Ru–Ru pairs at 5.71 Å and in none at 6.53 Å. The real crystal's pattern can be another.", "It isn't an altermagnet, since a translation takes one spin's atoms to the other's, which makes the two spins' bands the same at every k-point. None of the orders that were searched is one.", "The remaining notes are on the crystal's structure and ground state.", "The magnetic order is undecided, since the lowest states are too close to rank with confidence."]}}